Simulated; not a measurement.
{"formula": "YRhCu", "space_group": "P-6m2", "property": "optical response and colour of a metal", "method": {"name": "r²SCAN", "program": "dft", "known_error": "In our tests on 21 metals, its reflectance near 633 nm missed the measured one by 4 percentage points in the median, but by 19 to 28 in copper, TiN and AuAl₂, and in an earlier test by 38 in VN."}, "notes": ["The spectrum is that of independent particles, without local fields or spin–orbit coupling. The free electrons' damping isn't calculated, but taken as 0.1 eV. The transitions between bands are smeared by 0.1 eV, and their lifetimes, which would smooth peaks and dips, are left out.", "A reflectance is a flat surface's at normal incidence, and the colour is that of its mirror reflection in daylight. They and ε are means over polarisations. The film is free-standing and has that mean ε, and the sunlight is AM1.5G. The sphere is far smaller than the wavelength, and a value for a range is a mean over photon energy.", "r²SCAN puts the filled d bands of Cu too high, so any transitions from them begin too low, in a true metal by some tenths of an eV.", "The lowest plasmon is taken as the first energy at which ε₁ rises through zero with an ε₂ under 2, or under 5 if that zero is sharp. The strongest peak of energy loss can lie far higher. Over 8 eV ε₁ often grazes zero, so the plasmon can be many eV wide, and another zero could have counted. Its energy hasn't been tested against measurement."], "structure": {"cell": {"a": 4.223, "c": 3.614}, "sites": [["Y", "1a", 0, 0, 0], ["Rh", "1d", "1/3", "2/3", 0.5], ["Cu", "1f", "2/3", "1/3", 0.5]], "relaxed_in": "r²SCAN", "starting_structure": "a calculated one from the Alexandria database"}, "values": {"unscreened_plasma_energy_of_free_electrons_eV": 4.27, "least_unscreened_plasma_energy_over_polarisations_eV": 3.57, "polarisation_of_plasmon_and_onset": "across c", "lowest_plasmon_eV": 8.68, "interband_onset_eV": null, "reflectance_percent": {"450 nm": 58, "550 nm": 55, "633 nm": 55, "650 nm": 55}, "permittivity_at_633_nm": {"ε1": 1.7, "ε2": 26}, "interband_ε2": {"0.5 eV": 30, "0.75 eV": 28, "1 eV": 37, "1.25 eV": 23, "1.5 eV": 21, "2 eV": 26, "3 eV": 15, "5 eV": 5.5}, "colour_CIELAB": {"L*": 79, "a*": 2, "b*": -2, "C*": 2}, "sunlight_absorbed_by_an_opaque_piece_percent": 43, "daylight_through_a_10_nm_film_percent": 20, "width_of_hyperbolic_range_eV": 0.0, "absorption_of_a_small_sphere_in_water_um2_per_um3": {"400 to 700 nm": 13, "700 to 1350 nm": 5.5}, "mean_interband_ε2_from_800_to_2500_nm": 28}, "ground_state": {"method": "r²SCAN", "program": "dft", "energy_above_hull_meV_per_atom": 113, "magnetic_order": "none"}, "notes_on_the_results": {"notes": ["The free electrons' plasma energy is 4.27 eV (4.6 across c and 3.6 along c). The plasmon is given for light polarised across c, where the crystal conducts best. That polarisation's ε₁ first rises through zero at 0.73 eV, but with an ε₂ of 27 that is too damped to count as a plasmon. The lowest zero that is sharp, or has little loss, is the plasmon at 8.68 eV.", "Up to 8 eV, the mean ε₂ of the transitions between bands has local peaks of 37 at 1.0 eV and 26 at 1.9 eV. For light polarised across c, the ε₂ of the transitions between bands is already over 1 at 0.3 eV, the lowest energy that is looked at, so no onset is given. A clear window, in which it stays under 1 just above the plasmon, is looked for only where the plasmon lies under 5 eV.", "At 633 nm, by axis, ε is 0.79 + 32i across c and 3.6 + 14i along c. Depending on the polarisation, it reflects 61% across c and 45% along c, a contrast of 16 points.", "The absorption of a small sphere of it in water has no strong, clear peak between 0.5 and 5 eV, but rises to 94 μm² per μm³ by 5 eV. The sphere's plasmon needs ε₁ near −3.5 and a small ε₂.", "From 1.98 eV to 2.89 eV, ε₁ is negative for one polarisation and positive for another, and that is the widest of several such stretches. But to count as hyperbolic it has to be larger in size than ε₂ in both, and no such range is 0.05 eV wide. Within that stretch it comes nearest at 2.20 eV, where ε is −4.7 + 25i across c and 3.6 + 15i along c."]}, "run_times": {"this_property": ["r²SCAN single point with independent-particle optics (3 atoms, 1,200 k-points, 52 bands, k·p interpolation between the k-points): 52 s on 4 vCPUs (Intel Xeon)."]}}